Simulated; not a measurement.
{"formula": "WMoS4", "space_group": "Cmm2", "property": "point defect", "of": {"defect": "Nb on W's site"}, "method": {"name": "DD-RSH-CAM supercell at one k-point, with the atoms held where r²SCAN+rVV10 left them after a search in PBEsol, and corrected for its size", "program": "VASP 6.6.1, with our DFT code for the band gap and the permittivities, and pydefect 0.10.1 for the correction", "known_error": "Four deep acceptors' levels were 0.4 to 1.2 eV deeper than measured."}, "notes": ["Charges from +1 to −1 were calculated, in a supercell of 48 atoms whose images lie 9.6 Å apart. There, at one mean-value k-point, away from Γ, VASP relaxed eight defect structures with PBEsol, and then, with r²SCAN+rVV10, the best at each charge that the defect held. A relaxation stops, often at its first step in the second functional, once it is predicted to gain under 4 meV more in the first or 8 meV in the second, and that gain is counted. One that runs out of steps may have up to 50 meV left. The size correction (after Kumagai and Oba) uses a static permittivity of 5.3 to 14.0 by axis.", "Where Nb has a partly filled d or f shell, its levels are less sure, since its structures and spins are r²SCAN's, and a hybrid too can misplace such a shell.", "Only the nearest neighbours are listed, so longer bonds may be left out."], "caution": "Some of these results are doubtful; see the notes after them.", "values": {"host_band_gap_eV": 1.57, "stable_charges": [0, -1], "transition_levels": [{"charges": "0/-1", "above_valence_band_eV": null, "below_conduction_band_eV": null}]}, "structure": {"cell": {"a": 3.179, "b": 12.644, "c": 5.488}, "sites": [["W", "2a", 0, 0, 0], ["Mo", "2b", 0, 0.5, 0.4978], ["S", "4e", 0, 0.1233, 0.3318], ["S", "4e", 0, 0.3769, 0.833]], "relaxed_in": "r²SCAN+rVV10", "starting_structure": "a calculated one from the Open Quantum Materials Database"}, "ground_state": {"method": "r²SCAN+rVV10", "program": "our DFT code", "energy_above_hull_meV_per_atom": 3, "magnetic_order": "none"}, "notes_on_the_results": {"notes": ["VASP then ran DD-RSH-CAM on two of the defect's structures and on the perfect cell, with the atoms held. Those are the states that were stable in r²SCAN or might become so, and the hybrid hasn't tested any other charge. The valence-band top is the perfect cell's highest level, moved by r²SCAN's step from its k-point to the true top, and the gap of 1.6 eV is DD-RSH-CAM's by our DFT code. These values leave out spin–orbit coupling, which narrows the ground state's gap by 0.05 eV. DD-RSH-CAM's share of exact exchange falls from 100% at short range to 9% at long range, which is the inverse of the crystal's electronic permittivity, and is half way between at 0.3 Å. Where a band edge is made of d levels whose shell isn't full, DD-RSH-CAM's gap can be far too wide: by 1 to 3 eV in the monoxides from MnO to NiO (Liu et al., 2020, J. Phys.: Condens. Matter 32, 015502). In our tests it is 0.7 eV too wide in TiO₂, whose shell is empty, and in LiCoO₂, whose cobalt has no moment, it is 6.5 eV where HSE06 gives 4.2.", "A carrier is widely spread in the hybrid. In so small a cell its exchange with itself and the size correction then make its level too deep, so that isn't settled. In our tests such acceptors came out 0.15 to 0.35 eV deeper than measured.", "As the Fermi level rises through the gap, the defect's charge goes from 0 to −1. (0/−1) isn't settled, and came out 0.24 eV above the valence-band top and 1.33 eV below the conduction-band bottom. No positive state was found to be stable in the gap.", "Counting from the valence-band top, the study from r²SCAN+rVV10's energies, in HSE06's gap of 1.5 eV, has (0/−1) shallow, about 0.1 eV from the valence-band top by a hydrogen-like model.", "At a charge of 0, with one unpaired electron and 56% of the atoms' spin on four Mo, one Nb and two W, it has 6 S at 2.45 Å, where W had 6 S at 2.40 Å. At a charge of −1, it has 6 S at 2.46 Å, where W had 6 S at 2.40 Å.", "At a charge of 0 a carrier has a wide orbital, which in so small a cell gains up to 0.18 eV too much by exchange with itself, so it may be bound that much less.", "The remaining notes are on the crystal's structure and ground state.", "At its size, the gap in r²SCAN+rVV10 is typically 20 to 40% too narrow, by our tests, and can be under half the real one."]}, "run_times": {"this_property": ["Our DFT code, r²SCAN DFPT permittivity and Born charges with their ground state (6 atoms, 160 k-points, further k-points of its own for the field's response): 11 s on 16 vCPUs (AMD EPYC).", "Our DFT code, RPA@r²SCAN dielectric matrix at one q-point with its ground state (6 atoms, 6 k-points, 990 empty bands, 150 eV screening cutoff): 27 s on 16 vCPUs (AMD EPYC).", "Our DFT code, DD-RSH-CAM single point (6 atoms, 162 k-points): 44 s on 16 vCPUs (AMD EPYC).", "Our DFT code, DD-RSH-CAM's screened stand-in single point with band energies (6 atoms, 162 k-points, bands at 3 k-points): 84 s on 16 vCPUs (AMD EPYC).", "Our DFT code, r²SCAN single point, 2 runs (6 atoms): 5 s (120 k-points) and 9 s (360 k-points) on 4 vCPUs (AMD EPYC).", "Our DFT code, r²SCAN single point with band energies, 4 runs (6 atoms): from 6 s (120 k-points, bands at 35 k-points) to 8 s (162 k-points, bands at 4 k-points) on 4 vCPUs (AMD EPYC), summing to 30 s.", "Our DFT code, HSE06 single point with band energies (6 atoms, 162 k-points, bands at 3 k-points): 60 s on 16 vCPUs (AMD EPYC).", "Our DFT code, r²SCAN DFPT Γ-point phonons, permittivity and Born charges with their ground state (6 atoms, 160 k-points, further k-points of its own for the field's response): 25 s on 16 vCPUs (AMD EPYC).", "pydefect, finite-size charge corrections, 8 runs: 2 to 4 s each on 4 vCPUs (AMD EPYC), summing to 23 s.", "Its runs, timed or not, include those on the perfect crystal, and the semilocal search for the defect's structures."]}}